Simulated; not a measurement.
{"formula": "AgMn2Cl6", "space_group": "P-31m", "property": "magnetic ordering temperature, exchange couplings and magnons", "method": {"name": "r²SCAN linear response, with a classical Monte Carlo", "program": "The DFT code and UppASD 6.0.2"}, "notes": ["The spins are turned slightly, with all the electrons free to relax, and the energy is mapped on E = −Σ J e·e over pairs of unit vectors, so a positive J favours parallel spins.", "The response leaves out the U with which the crystal was relaxed.", "The Curie–Weiss temperature is much rougher than an ordering temperature, and can have the wrong sign where couplings compete.", "A coupling's neighbours are the number of such pairs that an atom of its first site has, on average.", "The remaining notes are on the crystal's structure and ground state.", "r²SCAN+U can choose the wrong magnetic order, or give one to a crystal that really has none."], "caution": "Some of these results are doubtful; see the notes after them.", "structure": {"cell": {"a": 6.326, "c": 5.848}, "sites": [["Ag", "1a", 0, 0, 0], ["Mn", "2d", "1/3", "2/3", 0.5], ["Cl", "6k", 0.3464, 0, 0.2609]], "relaxed_in": "r²SCAN+U (U = 1.7 eV on Mn)", "starting_structure": "a calculated one from the Alexandria database"}, "values": {"curie_temperature_K": 198, "mean_field_temperature_K": 214, "curie_weiss_temperature_K": 214, "model_keeps_the_order": true, "magnon_bandwidth_meV": 32, "spin_wave_stiffness_meV_Å2": 252, "exchange_stiffness_pJ_per_m": 4.5, "mean_spins_with_what_they_induce_μB": {"Mn": 4.5}, "chief_couplings": [{"pair": "Mn–Mn", "distance_Å": 3.65, "neighbours": 3, "J_meV": 1.74}, {"pair": "Mn–Mn", "distance_Å": 5.85, "neighbours": 2, "J_meV": 1.54}, {"pair": "Mn–Mn", "distance_Å": 6.33, "neighbours": 6, "J_meV": 1.25}, {"pair": "Mn–Mn", "distance_Å": 6.89, "neighbours": 6, "J_meV": 1.63}, {"pair": "Mn–Mn", "distance_Å": 7.3, "neighbours": 3, "J_meV": 1.66}, {"pair": "Mn–Mn", "distance_Å": 8.62, "neighbours": 12, "J_meV": 1.0}, {"pair": "Mn–Mn", "distance_Å": 9.36, "neighbours": 6, "J_meV": 1.53}]}, "ground_state": {"method": "r²SCAN+U", "program": "dft", "energy_above_hull_meV_per_atom": 13, "magnetic_order": "ferromagnetic"}, "notes_on_the_results": {"notes": ["An oxide or a halide without a gap is often a false metal, whose couplings can be far from the real crystal's.", "In this calculation it is a metal. The moment on Ag (0.12 μB) counts as induced, and not as a spin. Induced moments are by Hirshfeld's partitioning.", "All of one atom's couplings add up to: Mn +55.4 meV. The model fades them out between 12 and 24 Å, and each sum is of the faded ones, though the chief couplings are given whole.", "In the model this order is stable against every small turn, so no spiral, canting or other order lies lower.", "The magnons are from linear spin-wave theory without anisotropy. Their stiffness is the geometric mean of three principal values that run from 230 to 300 meV Å². The higher magnons would be broadened by the electrons' spin flips.", "The response is on a k-mesh of 576 points, with a smearing of 0.1 eV.", "A metal's distant couplings converge slowly. In our test on 142 metals of up to 16 atoms, by the force theorem, a k-mesh 1.5 times as fine, with the couplings faded out by 36 Å, changed the mean-field temperature by a median 1%. It changed those stiffnesses and magnon speeds that we would give as values by a median 3%, and one in ten by over 14%, and it reversed the order's stability against small turns in 9 of the metals.", "The remaining notes are on the crystal's structure and ground state.", "The Mn ions lie on a symmetry axis and, by a rough count from the net moment, may have their d level partly filled. Uniform strains that split it led to no clearly lower state, but no run started from a Jahn–Teller distortion that alternates from ion to ion. So r²SCAN+U could have missed a gap that needs such a distortion, or an order of the orbitals or charges.", "The crystal comes out as a metal with its U, which suits insulators: a U favours moments, and an order of charges or orbitals that would open a gap can be missed."]}, "run_times": {"this_property": ["r²SCAN single point (9 atoms, 96 k-points, spin-polarised, light settings): 21 s on 4 vCPUs (Intel Xeon).", "r²SCAN single point with exchange couplings (9 atoms, 576 k-points, spin-polarised): 7.8 min on 4 vCPUs (Intel Xeon).", "UppASD, classical Heisenberg Monte Carlo temperature scan with the model's ground state and spin waves (2 spins and 572 couplings per cell, supercells of some thousands of spins): 3.6 min on 2 vCPUs (AMD EPYC).", "Together these used 40 vCPU-minutes."]}}